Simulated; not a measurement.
{"formula": "Mg2In2S5", "space_group": "R3m", "property": "electric field gradients and quadrupole couplings", "method": {"name": "r²SCAN+rVV10", "program": "dft", "known_error": "In our tests on 74 crystals, 83 quadrupole couplings of various elements lay typically 10% from the measured ones, and within 25% four times in five, though small ones can be far off."}, "notes": ["The gradients are for atoms at rest. Vzz is the tensor's principal value of largest size. A coupling is the size of eQVzz/h, for the isotope's tabulated quadrupole moment Q (Stone, IAEA, INDC(NDS)-0833, 2021). A site's number counts its element's sites in the structure's order.", "Spin–orbit coupling is left out, which can move the gradients at and beside In. In our tests it moved some heavy elements' by next to nothing, and Bi's in Bi₂Se₃ by over half.", "The remaining notes are on the crystal's structure and ground state.", "The gap in r²SCAN+rVV10 is typically 20 to 30% too narrow, by our tests."], "structure": {"cell": {"a": 4.049, "c": 43.906}, "sites": [["Mg", "3a", 0, 0, 0], ["Mg", "3a", 0, 0, 0.1615], ["In", "3a", 0, 0, 0.4103], ["In", "3a", 0, 0, 0.5808], ["S", "3a", 0, 0, 0.0916], ["S", "3a", 0, 0, 0.2189], ["S", "3a", 0, 0, 0.3524], ["S", "3a", 0, 0, 0.4798], ["S", "3a", 0, 0, 0.9457]], "relaxed_in": "r²SCAN+rVV10", "starting_structure": "a calculated one from the Alexandria database"}, "values": {"sites": {"Mg1": {"Vzz_1e21_V_per_m2": -0.88, "asymmetry": 0.0, "isotope": "25Mg", "quadrupole_coupling_size_MHz": 4.24, "highest_NQR_line_MHz": 1.27}, "Mg2": {"Vzz_1e21_V_per_m2": 1.19, "asymmetry": 0.0, "isotope": "25Mg", "quadrupole_coupling_size_MHz": 5.7, "highest_NQR_line_MHz": 1.71}, "In1": {"Vzz_1e21_V_per_m2": 3.33, "asymmetry": 0.0, "Vzz_axis": "along c (towards a neighbouring S)", "isotope": "115In", "quadrupole_coupling_size_MHz": 62.2, "highest_NQR_line_MHz": 10.4}, "In2": {"Vzz_1e21_V_per_m2": 4.38, "asymmetry": 0.0, "Vzz_axis": "along c", "isotope": "115In", "quadrupole_coupling_size_MHz": 81.8, "highest_NQR_line_MHz": 13.6}, "S1": {"Vzz_1e21_V_per_m2": -9.92, "asymmetry": 0.0, "isotope": "33S", "quadrupole_coupling_size_MHz": 16.6, "highest_NQR_line_MHz": 8.32}, "S2": {"Vzz_1e21_V_per_m2": -5.35, "asymmetry": 0.0, "isotope": "33S", "quadrupole_coupling_size_MHz": 8.98, "highest_NQR_line_MHz": 4.49}, "S3": {"Vzz_1e21_V_per_m2": 5.22, "asymmetry": 0.0, "isotope": "33S", "quadrupole_coupling_size_MHz": 8.77, "highest_NQR_line_MHz": 4.38}, "S4": {"Vzz_1e21_V_per_m2": 1.69, "asymmetry": 0.0, "isotope": "33S", "quadrupole_coupling_size_MHz": 2.84, "highest_NQR_line_MHz": 1.42}, "S5": {"Vzz_1e21_V_per_m2": -2.49, "asymmetry": 0.0, "isotope": "33S", "quadrupole_coupling_size_MHz": 4.18, "highest_NQR_line_MHz": 2.09}}}, "ground_state": {"method": "r²SCAN+rVV10", "program": "dft", "energy_above_hull_meV_per_atom": 117, "magnetic_order": "none"}, "notes_on_the_results": {"notes": ["By Löwdin's projections, In1's p orbital along the axis of Vzz holds 0.54 electrons, and the two across it 0.51 each on average; In2's p orbital along the axis of Vzz holds 0.51 electrons, and the two across it 0.51 each on average. These counts move charge from anions to cations, so they compare only between sites with like neighbours, and to about 0.03 electron. In our tests an imbalance of under 0.2 electron followed the gradient poorly."]}, "run_times": {"this_property": ["r²SCAN+rVV10 single point with electric field gradients (9 atoms, 200 k-points): 18 s on 4 vCPUs (AMD EPYC).", "r²SCAN+rVV10 single point (9 atoms, 200 k-points): 25 s on 4 vCPUs (AMD EPYC).", "Together these used 2.9 vCPU-minutes."]}}